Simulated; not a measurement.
{"formula": "FrAm(SO4)2", "space_group": "P-1", "property": "orbital make-up of the electronic states", "method": {"name": "r²SCAN, with Löwdin's projections of the states", "program": "our DFT code", "known_error": "In our tests on 61 crystals, our DFT code and VASP agreed within 0.05 eV on a centre and 1 point on a share nine times in ten, but another choice of orbitals often changes a share by 10 to 60% of itself, and typically moves a centre by 0.1 eV, or by 0.3 for an early metal's d and 0.7 for a metal's p."}, "notes": ["Our DFT code projects the states on free atoms' orbitals, made orthogonal by Löwdin's method, and our own script averages over energy, so counts and shares are approximate.", "A shell's centre is the mean energy of the middle 80% of its filled states, over all its element's atoms, and its marks are the means around their 10% and 90% points. Its count includes its share of the bonds, so a formally empty shell has one too.", "What a shell has below the lowest energy that is counted, as in the 2s bands of N, O and F, is left out, so its count can be short.", "Energies are from the valence-band top, and states are counted down to −12 eV. A shell may have gaps between its marks, so its centre is a mean and needn't be a level. Weight in a distant band can pull a mark far out, and the centre too.", "In reality the 5f states of Am are much changed by spin–orbit coupling and by correlation, which are left out, so their figures are only a rough guide.", "The shares of the highest filled and the lowest empty state are means over any states that are degenerate with them. Those within 0.3 eV can differ, since a flatter band nearby can outweigh that state.", "The rest of the states lies in shells that aren't named, such as most elements' outer s, or in no orbital, as between the atoms. Most metals' empty p shells aren't projected on, so their neighbours' counts and shares take in part of that weight.", "The d shell of Am is wide enough to take in part of the neighbours' states, so its weight in the filled states can be too high.", "The remaining notes are on the crystal's structure and ground state.", "Nearly all the compounds of Am and Fr from which the hull is built are copies of like elements' compounds, so a missing competing phase is likelier than usual.", "A partly filled 5f shell has several states in r²SCAN, and a calculation can end in one that is up to 0.1 eV per atom above the lowest, with another gap and another ranking of the magnetic orders. An order of the 5f electrons can distort a crystal far more here than it really does: in our tests it strained a cubic one by 3.5%. In our tests against measurement, r²SCAN bound trivalent americium too weakly, by about 0.8 eV for each Am atom, and tetravalent by 0.4. So it can make americium divalent where it really isn't.", "The ground state's moments on americium are the spins alone, without the orbital moments that spin–orbit coupling brings. In trivalent americium, the usual kind, the orbital moment cancels the spin, so americium may really have no moment.", "r²SCAN puts the filled 5f levels of americium too high and the empty ones too low, so the real gap may be much wider than r²SCAN's, as it was by 1.5 to 2 eV in our tests of three dioxides.", "The ground state's two gaps alone don't show whether spin–orbit coupling has inverted the bands.", "With spin–orbit coupling a gap in r²SCAN is usually too narrow, unless the bands are inverted, so it needn't be nearer the real one than the gap without.", "r²SCAN can choose the wrong magnetic order, or give one to a crystal that really has none."], "caution": "The crystal's structure or ground state is in some doubt; see the notes after the results.", "values": {"filled_shells": {"Am 6d": {"electrons_per_atom": 1.1, "centre_eV": -5.9, "lower_mark_eV": -10.1, "upper_mark_eV": -2.6}, "Am 5f": {"electrons_per_atom": 6.2, "centre_eV": -0.62, "lower_mark_eV": -2.2, "upper_mark_eV": -0.1}, "S 3p": {"electrons_per_atom": 1.2, "centre_eV": -7.67, "lower_mark_eV": -8.3, "upper_mark_eV": -5.5}, "O 2p": {"electrons_per_atom": 4.8, "centre_eV": -4.34, "lower_mark_eV": -8.2, "upper_mark_eV": -2.0}}, "shares_within_0.3_eV_of_the_valence_band_top_percent": {"Am 5f": 88, "O 2p": 9, "the rest": 2}, "shares_within_0.3_eV_of_the_conduction_band_bottom_percent": {"Am 5f": 89, "O 2p": 8, "the rest": 2}, "shares_of_the_highest_filled_state_percent": {"Am 5f": 84, "O 2p": 14, "the rest": 2}, "shares_of_the_lowest_empty_state_percent": {"Am 5f": 90, "O 2p": 6, "S 3p": 1, "the rest": 2}, "other_spins_edge_below_the_valence_band_top_eV": 1.79, "other_spins_edge_above_the_conduction_band_bottom_eV": 2.56, "top_and_bottom_have_opposite_spins": false}, "structure": {"cell": {"a": 5.227, "b": 5.317, "c": 9.126, "alpha": 90.33, "beta": 90.28, "gamma": 117.83}, "sites": [["Fr", "1a", 0, 0, 0], ["Am", "1b", 0, 0, 0.5], ["S", "2i", 0.3483, 0.6601, 0.2847], ["O", "2i", 0.123, 0.3847, 0.3432], ["O", "2i", 0.3029, 0.8943, 0.349], ["O", "2i", 0.3337, 0.6606, 0.1259], ["O", "2i", 0.3626, 0.299, 0.6652]], "relaxed_in": "r²SCAN", "starting_structure": "a guess, made by putting other elements into another crystal's structure, with its cell estimated from like compounds, by learned potentials and a fit to DFT's volumes"}, "ground_state": {"method": "r²SCAN", "program": "our DFT code", "energy_above_hull_meV_per_atom": 0, "magnetic_order": "ferromagnetic", "kind_of_order_is_decided_in_this_method": false}, "notes_on_the_results": {"notes": ["The remaining notes are on the crystal's structure and ground state.", "The crystal's relaxation began in space group P-3 with 12 atoms in the primitive cell, and didn't keep that symmetry.", "The magnetic order is undecided, since the lowest states are too close to rank with confidence."]}, "run_times": {"this_property": ["Our DFT code, r²SCAN single point with density of states (12 atoms, 168 k-points, 864-point k-mesh for the density of states, spin-polarised): 1.8 min on 16 vCPUs (Intel Xeon)."]}}